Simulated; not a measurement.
{"formula": "La8CoRh2Au", "space_group": "P2/m", "property": "Mössbauer parameters", "of": {"nucleus": "197Au"}, "method": {"name": "r²SCAN", "program": "dft", "known_error": "Those of linear gold(I) were 11 to 38% too small, and those of square-planar gold(III) up to 1.9 mm/s off, most of all where the measured one is near zero."}, "notes": ["Spin–orbit coupling is left out, which can move the gradients at and beside Au. In our tests it moved some heavy elements' by next to nothing, and Bi's in Bi₂Se₃ by over half.", "Where the asymmetry is near 1, the signs and Vzz's axis say little.", "The line was fitted to shifts from −1.47 to +2.45 mm/s, so one outside that range may be further off.", "The remaining notes are on the crystal's structure and ground state.", "r²SCAN puts the magnetic metals Cr, Fe and Co too low in energy beside many of their compounds, so one that has been made can seem unstable, most of all where that element is among its competing phases."], "values": {"sites": {"Au": {"isomer_shift_mm_per_s": null, "quadrupole_splitting_mm_per_s": -2.9, "Vzz_1e21_V_per_m2": -24.2, "asymmetry": 0.91, "Vzz_axis": "along a"}}}, "structure": {"cell": {"a": 6.18, "b": 8.87, "c": 6.95, "beta": 93.14}, "sites": [["La", "2m", 0.3821, 0, 0.7407], ["La", "2n", 0.4042, 0.5, 0.7349], ["La", "4o", 0.1015, 0.2245, 0.2473], ["Co", "1a", 0, 0, 0], ["Rh", "2l", 0.5, 0.2509, 0.5], ["Au", "1b", 0, 0.5, 0]], "relaxed_in": "r²SCAN", "starting_structure": "a calculated one from the Alexandria database"}, "ground_state": {"method": "r²SCAN", "program": "dft", "energy_above_hull_meV_per_atom": 84, "magnetic_order": "none"}, "notes_on_the_results": {"notes": ["The parameters are for atoms at rest. Velocities are for the γ ray of 77.3 keV. The splitting has the sign of eQVzz, for the ground level's tabulated quadrupole moment Q of +547 mb (Stone, IAEA, INDC(NDS)-0833, 2021).", "At Au the isomer shift comes out as +8.19 mm/s.", "By Löwdin's projections in the DFT code, Au's d orbitals hold 9.53 electrons, and dxy + dx²−y² − (dxz + dyz)/2 − dz² is −0.03, with z along the axis of Vzz. These counts move charge from anions to cations, so they compare only between sites with like neighbours, and to about 0.03 electron. A positive imbalance makes Vzz more positive, but uneven p orbitals, which aren't counted, often outweigh it.", "The isomer shift is against a source in Pt, from the density at the nucleus by a straight line that is fitted to the measured shifts of 12 sites. It misses those by nearly a fifth of their range, so the shift isn't given as a value."]}, "run_times": {"this_property": ["r²SCAN single point with electric field gradients (12 atoms, 540 k-points): 53 s on 16 vCPUs (Intel Xeon).", "r²SCAN single point with electric field gradients on a coarser k-mesh as a check (12 atoms, 224 k-points): 2.5 min on 4 vCPUs (Intel Xeon).", "r²SCAN single point (12 atoms, 224 k-points): 32 s on 16 vCPUs (AMD EPYC).", "Together these used 33 vCPU-minutes."]}}